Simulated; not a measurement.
{"formula": "LiTaO3", "space_group": "R3c", "property": "point defect", "of": {"defect": "W on Ta's site"}, "method": {"name": "r²SCAN supercell at one k-point, searched from several starting structures in PBEsol, relaxed in VASP, given its energies by single points in our DFT code, corrected for its size, and set against HSE06's band edges, with VASP's changes of energy in a larger supercell of 190 atoms", "program": "VASP 6.6.1 for the supercells' structures, with our DFT code for their energies, our DFT code for the band edges and the permittivity, and pydefect 0.10.1 for the correction", "known_error": "Twenty donors' levels were 0.15 eV from measured ones on average, but the seven deeper than 0.1 eV were 0.4 off and the worst 1.4; formation energies were 0.5 eV off for Schottky and Frenkel pairs, nearly all in halides, and a like calculation of neutral oxygen vacancies was 0.8 eV off; those tests had no larger supercell. All those tests but the oxygen vacancies' had VASP's energies for the supercells, and not our DFT code's. The cells weren't relaxed again in our DFT code, which would usually change the energies only slightly. A capture's relaxation and emission peak are more sensitive to that."}, "notes": ["Charges from +1 to −3 were calculated, in a supercell of 80 atoms whose images lie 10.3 Å apart. There, at one mean-value k-point, away from Γ, VASP relaxed 23 defect structures with PBEsol, and then, with r²SCAN, the best at each charge that the defect held. A relaxation stops, often at its first step in the second functional, once it is predicted to gain under 4 meV more in the first or 8 meV in the second, and that gain is counted. One that runs out of steps may have up to 50 meV left. The size correction (after Kumagai and Oba) uses a static permittivity of 33 to 39 by axis.", "Where W has a partly filled d or f shell, its levels are less sure, since r²SCAN misplaces such a shell.", "The remaining notes are on the crystal's structure and ground state.", "In a wide-gap oxide of Ti, V, Nb, Ta, Mo or W, the gap in r²SCAN is typically 0 to 15% below the measured edge of absorption, by our tests.", "With spin–orbit coupling a gap in r²SCAN is usually too narrow, so it needn't be nearer the real one than the gap without."], "caution": "The crystal's structure or ground state is in some doubt; see the notes after the results.", "values": {"host_band_gap_eV": 5.38, "stable_charges": [1, 0, -1, -2], "transition_levels": [{"charges": "+1/0", "above_valence_band_eV": 4.3, "below_conduction_band_eV": 1.08}, {"charges": "0/-1", "above_valence_band_eV": 4.52, "below_conduction_band_eV": 0.86}, {"charges": "-1/-2", "above_valence_band_eV": 4.75, "below_conduction_band_eV": 0.63}], "formation_energy_with_fermi_level_at_valence_band_top_eV": {"+1": -3.63, "0": 0.67, "-1": 5.19, "-2": 9.95}, "formation_energy_with_fermi_level_in_mid_gap_eV": -0.94, "growth_for_these_energies": {"favours_the_defect": "most", "chemical_potentials_from_elements_at_0_K_eV": {"W": 0.0, "Ta": -3.1}, "in_equilibrium_with": ["solid WO₂ from the Materials Project", "solid Li₂WO₄ from the Materials Project"]}, "unpaired_electrons": {"+1": 0, "0": 1, "-1": 2, "-2": 3}, "capture_of_a_carrier": {"charge_before": 0, "captures": "hole", "zero_phonon_line_eV": 4.3, "relaxation_energy_eV": 0.99, "mean_phonon_energy_meV": 89, "huang_rhys_factor": null, "classical_barrier_to_nonradiative_capture_eV": null, "emission_peak_if_radiative_eV": 3.31, "emission_width_at_300_K_eV": 0.72}}, "structure": {"cell": {"a": 5.136, "c": 13.8}, "sites": [["Li", "6a", 0, 0, 0], ["Ta", "6a", 0, 0, 0.2168], ["O", "18b", 0.0471, 0.3437, 0.2856]], "relaxed_in": "r²SCAN", "starting_structure": "a measured one from the Crystallography Open Database"}, "ground_state": {"method": "r²SCAN", "program": "our DFT code", "energy_above_hull_meV_per_atom": 0, "magnetic_order": "none"}, "notes_on_the_results": {"notes": ["Aligned by the mean electrostatic potential, HSE06's valence-band top lies 0.73 eV below r²SCAN's, and its conduction-band bottom 0.31 eV above r²SCAN's, whose gap is 4.35 eV with the supercell's settings. These values leave out spin–orbit coupling, which narrows the ground state's gap by 0.13 eV. Unless it is said below, a deep level stays put while those edges move, so its depth changes by that edge's shift.", "The formation energies and levels are from single points in our DFT code with r²SCAN, at the same k-point, on the structures that VASP relaxed: the perfect cell's and the defect's at charges of +1, 0, −1 and −2. The elements' energies are our DFT code's too, as the chemical potentials are. The structures, the spins, the orbitals that decide which states count, the changes in the larger supercell and the relaxation that follows a capture are VASP's. So are r²SCAN's own gap and band edges above, and the energy by which the perfect crystal traps a carrier, which therefore compares only roughly with the energies here.", "With r²SCAN, VASP also relaxed the states that are stable or nearly so in a larger supercell, of 190 atoms whose images lie 13.7 Å apart, and corrected them likewise. That changed their energies by +0.01 eV at +1, +0.03 eV at 0, +0.02 eV at −1 and −0.05 eV at −2. The results include those changes, while the structures, the relaxation that follows a capture and any other state's energy are the first cell's. Counting from the valence-band top, the first cell alone gave (+1/0) at 4.28 eV; (0/−1) at 4.54 eV; (−1/−2) at 4.82 eV.", "At a charge of +1, it has 6 O at 1.84 to 2.03 Å, where Ta had 6 O at 1.91 to 2.07 Å. At a charge of 0, with one unpaired electron and 72% of the atoms' spin on one W, it has 6 O at 1.85 to 2.03 Å, where Ta had 6 O at 1.91 to 2.07 Å. At a charge of −1, with two unpaired electrons and 75% of the atoms' spin on one W, it has 6 O at 1.94 to 2.05 Å, where Ta had 6 O at 1.91 to 2.07 Å. At a charge of −2, with three unpaired electrons and 69% of the atoms' spin on one W, it has 6 O at 2.00 to 2.05 Å, where Ta had 6 O at 1.91 to 2.07 Å.", "At a charge of 0 the defect can capture a hole from the valence-band top, which frees 4.30 eV. The atoms then move, by 2.0 amu^½ Å in mass-weighted distance, and give 0.99 eV to phonons, so the emission peaks at 3.31 eV. Of that relaxation, 0.40 eV is the correction for the cell's size, mostly for the ions' polarisation beyond it. The motion and its forces are only those within the cell. By the forces that set off that motion, the phonons' mean energy is 89 meV. That makes the band 0.70 eV wide at half its height in the cold, and 0.72 eV at 300 K. The classical barrier to capture and the Huang–Rhys factor are too sensitive to the small forces that were left on the initial structure to be given. Any error in HSE06's gap passes into these energies. Stiff modes rule the phonons' mean energy, so a Huang–Rhys factor made from it would be a lower bound. The hole is taken from its band's edge, though by this method it first traps itself in this crystal, by 0.79 eV, which would lower the zero-phonon line by as much. In our tests in GaN, this method's emission peaks were 0.15 to 0.9 eV too low.", "O₂ is taken as no richer than at 1000 K and 1 bar, and all else is at 0 K. With the Fermi level less than 3.63 eV above the valence-band top, or less than 0.41 eV below the conduction-band bottom, its energy is below zero, so it would form until it had pushed the Fermi level back.", "The charges 0 and −1 are stable by 0.11 eV at most, which is within this method's error, so they may not all be stable. Each charge's spin was chosen in PBEsol, at a k-point that splits degenerate levels, so a higher one may be the true one. Only the nearest neighbours are listed, so longer bonds may be left out. In such a compound of Ta, HSE06's gap may be too wide as well as too narrow, and the levels' depths err with it. The edges' error also passes into the formation energies of charged states, and of those with a shallow or localised carrier.", "The remaining notes are on the crystal's structure and ground state.", "Learned potentials relaxed some other structures of this formula and put them higher, and DFT didn't calculate them, so one may still be lower."]}, "run_times": {"this_property": ["Our DFT code, r²SCAN single point, 6 runs: from 4 s (10 atoms, 108 k-points) to 45 s (80 atoms, 1 k-point, spin-polarised, charged cell) on 4 vCPUs (Intel Xeon), summing to 2.6 min.", "Our DFT code, HSE06 single point with band energies (10 atoms, 4×4×4 k-mesh, bands at 3 k-points): 14 s on 16 vCPUs (Intel Xeon).", "Our DFT code, r²SCAN single point with band energies (10 atoms, 6×6×6 k-mesh, bands at 4 k-points): 6 s on 4 vCPUs (AMD EPYC 9R45).", "Our DFT code, r²SCAN DFPT Γ-point phonons, permittivity and Born charges with their ground state (10 atoms, 108 k-points, 108-point k-mesh for the density and further k-points of its own for the field's response): 42 s on 4 vCPUs (Intel Xeon Platinum 8259CL).", "pydefect, finite-size charge corrections, 29 runs: 1 to 3 s each on 4 vCPUs, summing to 60 s.", "Its runs, timed or not, include those on the perfect crystal, and any on an element, but not those behind its hull of competing phases."]}}